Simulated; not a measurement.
{"formula": "HfZrTiPd4As4", "space_group": "Pm", "property": "plasma frequency and Fermi velocity", "method": {"name": "r²SCAN", "program": "The DFT code and BoltzTraP2 26.3.1", "known_error": "In our tests on 28 metals, its plasma frequencies missed the measured ones by 13% in the median and were mostly too high, most of all in the magnets Fe and FeSn, at 1.7 and 2.6 times the measured."}, "notes": ["BoltzTraP2 interpolated the bands from 2126 irreducible k-points. The sums over the Fermi surface are at 300 K, without spin–orbit coupling. The plasma frequency is Drude's, unscreened. All electrons are taken to have one mean free path λ, which isn't calculated. Correlations that make electrons heavier are left out."], "caution": "Some of these results are doubtful; see the notes after them.", "values": {"plasma_frequency_eV": 1.01, "rms_fermi_velocity_1e5_m_per_s": 2.31, "resistivity_times_mean_free_path_1e-16_ohm_m2": 121, "lowest_plasma_frequency_eV": 0.79, "highest_plasma_frequency_eV": 1.12, "resistivity_times_mean_free_path_along_best_axis_1e-16_ohm_m2": 87.1, "resistivity_times_mean_free_path_along_worst_axis_1e-16_ohm_m2": 206}, "structure": {"cell": {"a": 6.604, "b": 3.868, "c": 7.627, "beta": 90.72}, "sites": [["Hf", "1a", 0, 0, 0], ["Zr", "1a", 0.4975, 0, 0.1369], ["Ti", "1b", 0.9211, 0.5, 0.6259], ["Pd", "1a", 0.0856, 0, 0.3772], ["Pd", "1a", 0.5985, 0, 0.7524], ["Pd", "1b", 0.3049, 0.5, 0.8736], ["Pd", "1b", 0.82, 0.5, 0.2531], ["As", "1a", 0.1926, 0, 0.6861], ["As", "1a", 0.6913, 0, 0.4448], ["As", "1b", 0.2222, 0.5, 0.1997], ["As", "1b", 0.7155, 0.5, 0.9331]], "relaxed_in": "r²SCAN", "starting_structure": "a calculated one from the Open Quantum Materials Database"}, "ground_state": {"method": "r²SCAN", "program": "dft", "energy_above_hull_meV_per_atom": 27, "magnetic_order": "none"}, "notes_on_the_results": {"notes": ["The plasma frequency is 1.12 eV along b, 1.09 at 9° from [101] and 0.79 along [10−1], with a root mean square of 1.01. On their own k-mesh, these sums have 0.13 states per eV and atom at the Fermi level.", "The resistivity times λ is 87.1 × 10⁻¹⁶ Ω m² along b, 118 at 11° from [101] and 206 at 3° from [10−1], with a harmonic mean of 121.", "In this method it has few carriers, whose number rests on a slight overlap of the bands, so these figures are only rough."]}, "run_times": {"this_property": ["r²SCAN single point with band energies, 8 runs (11 atoms, 240 k-points): from 28 s (bands at 320 k-points) to 2.0 min (bands at 1,063 k-points) on 16 vCPUs, summing to 8.0 min.", "BoltzTraP2, band interpolation and Boltzmann transport, 4 runs (11 atoms): from 2 s (4 bands, 109 irreducible k-points) to 18 s (5 bands, 2,126 irreducible k-points) on 4 vCPUs (Intel Xeon), summing to 26 s.", "Together these used 2.2 vCPU-hours."]}}